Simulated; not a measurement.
{"formula": "Zn2MnTa2O8", "space_group": "C2/c", "property": "surface energy and band edges", "of": {"face": "(0 1 0)", "termination": "2 O, with Zn2MnO2 (out of Zn2MnTa2O2) at 0.15 Å, 2 Ta (out of Zn2MnTa2O2) at 1.27 Å and 4 O at 1.58 Å beneath it as cut"}, "method": {"name": "r²SCAN+U (U = 1.7 eV on Mn) on a slab, with HSE06 for the band edges that are marked so", "program": "dft", "known_error": "Magnets with a gap are untested, and on ten faces of other crystals ionisation energies were on average 0.8 eV too low in r²SCAN and 0.4 eV off in HSE06, and up to 1.7 and 1.1 too low. No slab in those tests had a U."}, "notes": ["The slab was started in the crystal's magnetic order, and no other was tried at the face.", "The band edges are the crystal's own, and leave out the face's states in the gap.", "The moments are sizes, for each element's outermost atoms, however deep those lie. Each is within a sphere whose radius is about 0.4 of its atom's shortest bond, so a change in that bond at the face changes the value by that alone.", "The cut isn't flat, but goes round some atoms.", "With a U, the d or f electrons at a face may have several states, and no other was sought.", "The slab is bare and stoichiometric. A learned potential (PET-OMat) chose its cut and starting positions, from which r²SCAN+U relaxed it, with its middle held. A reconstruction may have been missed.", "The values leave out spin–orbit coupling.", "The remaining notes are on the crystal's structure and ground state.", "In our tests on oxides of divalent Mn or Ni, the gap in r²SCAN with a U was mostly too narrow, by up to 1.8 eV.", "r²SCAN+U can choose the wrong magnetic order, or give one to a crystal that really has none."], "values": {"surface_energy_J_per_m2": 1.27, "ionisation_energy_eV": 5.64, "electron_affinity_eV": 2.4, "ionisation_energy_hse06_eV": 6.18, "electron_affinity_hse06_eV": 1.97, "gap_at_face_eV": 2.42, "empty_surface_states_below_conduction_bottom_eV": 0.82, "tensile_surface_stress_averaged_over_directions_N_per_m": 0.8, "outer_atoms_move_out_from_slab_middle_A": {"O": -0.04}, "moment_within_spheres_of_topmost_atoms_μB": {"Mn": 4.04}, "their_moment_within_spheres_in_the_crystal_μB": {"Mn": 4.24}}, "structure": {"cell": {"a": 19.35, "b": 5.911, "c": 5.243, "beta": 90.22}, "sites": [["Zn", "8f", 0.22, 0.1522, 0.2341], ["Mn", "4e", 0, 0.156, 0.25], ["Ta", "8f", 0.1173, 0.3404, 0.7339], ["O", "8f", 0.0609, 0.1254, 0.5935], ["O", "8f", 0.0718, 0.3908, 0.0656], ["O", "8f", 0.1805, 0.396, 0.4354], ["O", "8f", 0.1941, 0.1466, 0.8649]], "relaxed_in": "r²SCAN+U (U = 1.7 eV on Mn)", "starting_structure": "a measured one from the Crystallography Open Database", "slab": {"atoms": 156, "thickness_A": 17.7, "surface_cell": {"a": 5.24, "b": 19.35, "gamma": 90.2}}}, "ground_state": {"method": "r²SCAN+U", "program": "dft", "energy_above_hull_meV_per_atom": 8, "magnetic_order": "antiferromagnetic"}, "notes_on_the_results": {"notes": ["The cut breaks 11.8 Zn–O (1.96 to 2.11 Å) and 7.9 Mn–O (2.20 Å) bonds per nm², besides 7.9 Zn–O (2.60 to 2.61 Å) contacts, for the two new faces together.", "Another cut of this face gives 1.14 J/m²."]}, "run_times": {"this_property": ["The learned potential PET-OMat, first guess at the structure, which DFT may not use (26 atoms): 9 s on 4 vCPUs (AMD EPYC).", "The learned potential PET-OMat, screening and relaxations of candidate slabs, 5 runs: from 10 s (at most 96 atoms) to 15 min (at most 200 atoms, 6 faces) on 16 vCPUs (AMD EPYC), summing to 31 min.", "r²SCAN+U relaxation in a fixed cell (52 atoms, 12 k-points, spin-polarised, cell with vacuum, 6 steps): 80 s on 16 vCPUs (AMD EPYC).", "r²SCAN+U single point (52 atoms, 16 k-points, spin-polarised, cell with vacuum): 37 s on 16 vCPUs (AMD EPYC).", "r²SCAN+U single point (26 atoms, 48 k-points, spin-polarised): 89 s on 4 vCPUs (Intel Xeon 6975P-C).", "r²SCAN+U relaxation in a fixed cell, 7 runs (spin-polarised, cell with vacuum): from 54 s (78 atoms, 12 k-points, 2 steps) to 4.3 min (156 atoms, 4 k-points, 9 steps) on 16 vCPUs (AMD EPYC), summing to 16 min.", "r²SCAN+U single point, 13 runs (spin-polarised): from 20 s (26 atoms, 40 k-points) to 3.2 min (156 atoms, 8 k-points, cell with vacuum) on 16 vCPUs, summing to 16 min.", "r²SCAN+U single point with band energies, 4 runs (spin-polarised, cell with vacuum): from 2.7 min (78 atoms, 8 k-points, bands at 22 k-points) to 7.2 min (156 atoms, 8 k-points, bands at 14 k-points) on 16 vCPUs, summing to 20 min.", "r²SCAN+U single point with band energies (26 atoms, 25 k-points, bands at 1 k-point, spin-polarised): 33 s on 4 vCPUs (AMD EPYC).", "HSE06 single point with band energies (26 atoms, 25 k-points, bands at 3 k-points, spin-polarised): 2.0 min on 16 vCPUs (Intel Xeon 6975P-C).", "HSE06 single point, 4 runs (spin-polarised, cell with vacuum): from 2.6 min (52 atoms, 9 k-points) to 8.2 min (104 atoms, 3 k-points) on 16 vCPUs (AMD EPYC), summing to 21 min.", "Together these used 29 vCPU-hours.", "These runs were for 4 cuts of its faces together."]}}